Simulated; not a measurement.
{"formula": "Ni0.625Co0.375O", "space_group": "Fm-3m", "property": "random alloy", "of": {"alloy": "Ni1-xCoxO", "x": 0.375}, "method": {"name": "r²SCAN+U (U = 2.4 eV on Ni and 2.3 eV on Co) on a special quasirandom cell of 64 atoms, at 0 K and without the entropy of mixing; the gap is HSE06's without spin–orbit coupling, from that cell's highest filled level to its lowest empty one", "program": "The DFT code, and icet 4.0 for the arrangement", "known_error": "In our tests on 44 magnetic insulators of 3d metals, HSE06 missed the measured gap, mostly an edge of absorption, by 0.7 eV on average, and was usually too wide."}, "notes": ["Those differ slightly, which adds to the error of any difference between the runs, and can by itself fail a check.", "The gap is that of one small arrangement, whose outermost levels may lie on a few atoms, so it can differ in a larger cell.", "r²SCAN+U can choose the wrong magnetic order for an end member, or give one to a crystal that really has none.", "The distances are means over each shared site's 6 nearest atoms.", "The formation energy is relative to Ni's fitted energy, Co's fitted energy and O₂'s fitted energy."], "structure": {"cell": {"a": 4.213}, "sites": [[{"Ni": 0.625, "Co": 0.375}, "4a", 0, 0, 0], ["O", "4b", 0.5, 0.5, 0.5]], "relaxed_in": "r²SCAN+U", "starting_structure": "one between the relaxed NiO and CoO, both begun in the structure of NiO, which is a measured one from the Crystallography Open Database"}, "values": {"band_gap_eV": 3.83, "mixing_energy_meV_per_atom": 4.2, "interaction_parameter_eV_per_shared_site": 0.036, "formation_energy_eV_per_atom": -1.228, "net_spin_moment_μB_per_atom": 0.0, "mean_sizes_of_spin_moments_in_atomic_spheres_μB": {"Ni": 1.66, "Co": 2.58}, "density_g_per_cm3": 6.64, "volume_Å3_per_atom": 9.35, "volume_above_vegards_law_percent": 0.1, "mean_nearest_neighbour_distances_Å": {"Ni–O": 2.1, "Co–O": 2.12}}, "ground_state": {"method": "r²SCAN+U", "program": "dft", "energy_above_hull_meV_per_atom": 4}, "notes_on_the_results": {"notes": ["The cell's spins were started in the antiferromagnetic order that was found for NiO, with its ions' orbitals filled as in the end members. No other start was tried, so a lower state may exist, and a real alloy's spins may be disordered. The mixing energy is taken from each end member's own lowest state, which for CoO is antiferromagnetic.", "The search for the arrangement kept half of the Co atoms on the sites of each direction of spin, as a random alloy has them on average.", "The structure is the supercell's average, in NiO's symmetry, and the atoms lie up to 0.04 Å from its sites. A learned potential took the relaxation's first steps, and DFT finished it.", "The CoO on the hull lies 4 meV per atom below its usual form, which is in space group Fm-3m (COD 1533087)."]}, "run_times": {"this_property": ["r²SCAN+U single point, 10 runs: from 2 s (2 atoms, 8×8×8 k-mesh, light settings) to 7 s (4 atoms, 1,323 k-points, spin-polarised) on 4 vCPUs (Intel Xeon), summing to 35 s.", "r²SCAN+U single point (64 atoms, 90 k-points, spin-polarised): 9.9 min on 16 vCPUs (Intel Xeon).", "r²SCAN+U relaxation, 2 runs (spin-polarised, 5 steps): 7 s (4 atoms, 256 k-points) and 10 s (2 atoms, 8×8×8 k-mesh) on 4 vCPUs (Intel Xeon).", "r²SCAN+U relaxation (64 atoms, 16 k-points, spin-polarised, 4 steps): 4.5 min on 16 vCPUs (Intel Xeon).", "r²SCAN+U single point with band energies, 2 runs (4 atoms, 1,323 k-points, spin-polarised): 10 s (bands at 35 k-points) and 11 s (bands at 156 k-points) on 4 vCPUs (Intel Xeon).", "r²SCAN+U single point with band energies, 2 runs (64 atoms, 90 k-points, spin-polarised): 18 min (bands at 7 k-points) and 39 min (bands at 78 k-points) on 16 vCPUs (Intel Xeon).", "The learned potential PET-OMat, first guess at the structure, which DFT may not use (2 atoms): 12 s on 4 vCPUs (AMD EPYC).", "r²SCAN+U single point, 3 runs (2 atoms, spin-polarised): from 3 s (432 k-points) to 18 s (8×8×8 k-mesh) on 4 vCPUs (AMD EPYC), summing to 25 s.", "r²SCAN+U search for the lowest filling of the orbitals, 4 runs (spin-polarised, light settings): from 3 s to 56 s (both of those: 4 atoms, 64 k-points) on 4 vCPUs (AMD EPYC), summing to 75 s.", "r²SCAN+U single point, 19 runs: from 4 s (2 atoms, 432 k-points, spin-polarised) to 12 s (4 atoms, 256 k-points, spin-polarised) on 4 vCPUs (AMD EPYC), summing to 2.0 min.", "r²SCAN+U relaxation, 6 runs (spin-polarised): from 8 s (2 atoms, 432 k-points, 6 steps) to 28 s (4 atoms, 256 k-points, 8 steps) on 4 vCPUs (AMD EPYC), summing to 70 s.", "r²SCAN+U relaxation (4 atoms, 864 k-points, spin-polarised, 2 steps): 11 s on 16 vCPUs (AMD EPYC).", "r²SCAN+U single point with band energies, 3 runs (4 atoms, 864 k-points, spin-polarised): from 8 s (bands at 7 k-points) to 12 s (bands at 154 k-points) on 4 vCPUs (AMD EPYC), summing to 29 s.", "The learned potential PET-OMat, relaxations of the shaken end members, with the choice of their supercell (64 atoms): 45 s on 4 vCPUs (AMD EPYC).", "icet and the learned potential PET-OMat, search for a special quasirandom structure, and its relaxation to start DFT from, 2 runs (64 atoms): 15 to 22 s each on 4 vCPUs (AMD EPYC).", "HSE06 single point with band energies (64 atoms, 8 k-points, bands at 2 k-points, spin-polarised): 14 min on 32 vCPUs (Intel Xeon).", "Together these used 27 vCPU-hours.", "Its runs, timed or not, include those on its pure end members."]}}